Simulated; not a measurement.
{"series": "Core levels of the products of the adsorption of the chlorosilanes on hydroxylated monoclinic HfO₂(-111), with 2.3 terminal OH and 2.3 bridging OH per nm²", "what_changes": "the number of Cl", "about": "These values are gathered from the members' own records, and the series may have further members that aren't given here. A pair of members is compared in the methods that have both. The methods disagree on it if two put it in opposite orders, each by more than any stated margin, and it's otherwise too close to tell if one is within that margin. Signs are counted likewise. A percentage is null where the mean size is within the margin. Agreement between methods doesn't show that they're right.", "quantities": [{"quantity": "Si 2p3/2 binding energy from the clean face's vacuum level, in eV", "methods_and_checks": ["Plane-wave PAW DFT in VASP 6.6.1, as the difference of total energies with and without a core hole, corrected on a surface for the hole's periodic images. Each functional takes the same structure, which r²SCAN+rVV10 in our DFT code relaxed, mostly from a learned potential's proposal. Each element's binding energies are tied to one measured line, so the functionals' agreement on their size shows little, and it's their changes between members that test them. The runs have a frozen core, and on our test molecules r²SCAN's 2p shifts of Al, Si, P and S were on average 6 to 7% larger than all-electron PySCF's, by up to 0.6 eV, and some metals' were off by as large a share or more. A small shift whose initial- and final-state parts nearly cancel can be off by a larger one. A member with unlike atoms of an element gives the sort that its note names. Unless the quantity names an element, that atom can be of another element from one member to the next, as the one that binds comes first. Outside metals each face has its own zero, its vacuum level, so a change of binding energy between faces includes that of their potentials, and spectra wouldn't show it as it stands. Members can differ in their site and coverage, and their own records have the known errors."], "members": [{"member": "SiH3Cl", "note": "2p3/2 of Si in SiH3, bonded to 3 H, and to 2 O of the surface; its sort is unchecked against measurements", "r²SCAN": 106.64, "HSE06": 106.71, "PBEsol": 106.48}, {"member": "SiCl4", "note": "2p3/2 of Si in Cl3Si, bonded to 3 Cl, and to 2 O of the surface; its sort is unchecked against measurements", "r²SCAN": 108.53, "HSE06": 108.64, "PBEsol": 108.26}], "agreement": {"margin": 0.1, "all methods": {"on_each_member's_sign": {"agree": 2, "disagree": 0}, "on_each_pair's_order": {"agree": 1, "disagree": 0}}, "HSE06 against r²SCAN": {"on_each_member's_sign": {"agree": 2, "disagree": 0}, "on_each_pair's_order": {"agree": 1, "disagree": 0}, "mean_difference": 0.09, "mean_absolute_difference_as_percent_of_the_mean_size": 0.1, "mean_absolute_difference_in_changes_between_members_as_percent_of_their_mean_size": 2.1}, "PBEsol against r²SCAN": {"on_each_member's_sign": {"agree": 2, "disagree": 0}, "on_each_pair's_order": {"agree": 1, "disagree": 0}, "mean_difference": -0.215, "mean_absolute_difference_as_percent_of_the_mean_size": 0.2, "mean_absolute_difference_in_changes_between_members_as_percent_of_their_mean_size": 5.8}}}, {"quantity": "shift of the named atom's line from the free molecule's, in eV", "methods_and_checks": ["Plane-wave PAW DFT in VASP 6.6.1, as the difference of total energies with and without a core hole, corrected on a surface for the hole's periodic images. Each functional takes the same structure, which r²SCAN+rVV10 in our DFT code relaxed, mostly from a learned potential's proposal. Each element's binding energies are tied to one measured line, so the functionals' agreement on their size shows little, and it's their changes between members that test them. The runs have a frozen core, and on our test molecules r²SCAN's 2p shifts of Al, Si, P and S were on average 6 to 7% larger than all-electron PySCF's, by up to 0.6 eV, and some metals' were off by as large a share or more. A small shift whose initial- and final-state parts nearly cancel can be off by a larger one. A member with unlike atoms of an element gives the sort that its note names. Unless the quantity names an element, that atom can be of another element from one member to the next, as the one that binds comes first. Outside metals each face has its own zero, its vacuum level, so a change of binding energy between faces includes that of their potentials, and spectra wouldn't show it as it stands. Members can differ in their site and coverage, and their own records have the known errors."], "members": [{"member": "SiH3Cl", "note": "2p3/2 of Si in SiH3, bonded to 3 H, and to 2 O of the surface; counted from free SiH3Cl's Si bonded to 3 H and Cl; its sort is unchecked against measurements", "r²SCAN": -1.41, "HSE06": -1.35, "PBEsol": -1.52}, {"member": "SiCl4", "note": "2p3/2 of Si in Cl3Si, bonded to 3 Cl, and to 2 O of the surface; counted from free SiCl4's Si bonded to 4 Cl; its sort is unchecked against measurements", "r²SCAN": -1.67, "HSE06": -1.63, "PBEsol": -1.73}], "agreement": {"margin": 0.1, "all methods": {"on_each_member's_sign": {"agree": 2, "disagree": 0}, "on_each_pair's_order": {"agree": 1, "disagree": 0}}, "HSE06 against r²SCAN": {"on_each_member's_sign": {"agree": 2, "disagree": 0}, "on_each_pair's_order": {"agree": 1, "disagree": 0}, "mean_difference": 0.05, "mean_absolute_difference_as_percent_of_the_mean_size": 3.2, "mean_absolute_difference_in_changes_between_members_as_percent_of_their_mean_size": 7.7}, "PBEsol against r²SCAN": {"on_each_member's_sign": {"agree": 2, "disagree": 0}, "on_each_pair's_order": {"agree": 1, "disagree": 0}, "mean_difference": -0.085, "mean_absolute_difference_as_percent_of_the_mean_size": 5.5, "mean_absolute_difference_in_changes_between_members_as_percent_of_their_mean_size": 19.2}}}, {"quantity": "Cl 2p3/2 binding energy from the clean face's vacuum level, in eV", "methods_and_checks": ["Plane-wave PAW DFT in VASP 6.6.1, as the difference of total energies with and without a core hole, corrected on a surface for the hole's periodic images. Each functional takes the same structure, which r²SCAN+rVV10 in our DFT code relaxed, mostly from a learned potential's proposal. Each element's binding energies are tied to one measured line, so the functionals' agreement on their size shows little, and it's their changes between members that test them. The runs have a frozen core, and on our test molecules r²SCAN's 2p shifts of Al, Si, P and S were on average 6 to 7% larger than all-electron PySCF's, by up to 0.6 eV, and some metals' were off by as large a share or more. A small shift whose initial- and final-state parts nearly cancel can be off by a larger one. A member with unlike atoms of an element gives the sort that its note names. Unless the quantity names an element, that atom can be of another element from one member to the next, as the one that binds comes first. Outside metals each face has its own zero, its vacuum level, so a change of binding energy between faces includes that of their potentials, and spectra wouldn't show it as it stands. Members can differ in their site and coverage, and their own records have the known errors."], "members": [{"member": "SiH3Cl", "note": "2p3/2 of Cl, bonded to Hf of the surface; its sort is unchecked against measurements", "r²SCAN": 202.79, "HSE06": 202.77, "PBEsol": 202.87}, {"member": "SiCl4", "note": "2p3/2 of Cl, bonded to Hf of the surface; its sort is unchecked against measurements", "r²SCAN": 202.73, "HSE06": 202.72, "PBEsol": 202.81}], "agreement": {"margin": 0.1, "all methods": {"on_each_member's_sign": {"agree": 2, "disagree": 0}, "on_each_pair's_order": {"agree": 0, "disagree": 0, "too_close_to_tell": 1}}, "HSE06 against r²SCAN": {"on_each_member's_sign": {"agree": 2, "disagree": 0}, "on_each_pair's_order": {"agree": 0, "disagree": 0, "too_close_to_tell": 1}, "mean_difference": -0.015, "mean_absolute_difference_as_percent_of_the_mean_size": 0.0, "mean_absolute_difference_in_changes_between_members_as_percent_of_their_mean_size": null}, "PBEsol against r²SCAN": {"on_each_member's_sign": {"agree": 2, "disagree": 0}, "on_each_pair's_order": {"agree": 0, "disagree": 0, "too_close_to_tell": 1}, "mean_difference": 0.08, "mean_absolute_difference_as_percent_of_the_mean_size": 0.0, "mean_absolute_difference_in_changes_between_members_as_percent_of_their_mean_size": null}}}, {"quantity": "shift from the substrate's own line, of a surface atom that the species has changed, in eV", "methods_and_checks": ["Plane-wave PAW DFT in VASP 6.6.1, as the difference of total energies with and without a core hole, corrected on a surface for the hole's periodic images. Each functional takes the same structure, which r²SCAN+rVV10 in our DFT code relaxed, mostly from a learned potential's proposal. Each element's binding energies are tied to one measured line, so the functionals' agreement on their size shows little, and it's their changes between members that test them. The runs have a frozen core, and on our test molecules r²SCAN's 2p shifts of Al, Si, P and S were on average 6 to 7% larger than all-electron PySCF's, by up to 0.6 eV, and some metals' were off by as large a share or more. A small shift whose initial- and final-state parts nearly cancel can be off by a larger one. A member with unlike atoms of an element gives the sort that its note names. Unless the quantity names an element, that atom can be of another element from one member to the next, as the one that binds comes first. Outside metals each face has its own zero, its vacuum level, so a change of binding energy between faces includes that of their potentials, and spectra wouldn't show it as it stands. Members can differ in their site and coverage, and their own records have the known errors."], "members": [{"member": "SiH3Cl", "note": "4f7/2 of surface Hf bonded to 6 O, and to Cl of the species; its sort is unchecked against measurements", "r²SCAN": 0.1, "HSE06": 0.1, "PBEsol": 0.09}, {"member": "SiCl4", "note": "4f7/2 of surface Hf bonded to 6 O, and to Cl of the species; its sort is unchecked against measurements", "r²SCAN": 0.33, "HSE06": 0.35, "PBEsol": 0.3}], "agreement": {"margin": 0.1, "all methods": {"on_each_member's_sign": {"agree": 1, "disagree": 0, "too_close_to_tell": 1}, "on_each_pair's_order": {"agree": 1, "disagree": 0}}, "HSE06 against r²SCAN": {"on_each_member's_sign": {"agree": 1, "disagree": 0, "too_close_to_tell": 1}, "on_each_pair's_order": {"agree": 1, "disagree": 0}, "mean_difference": 0.01, "mean_absolute_difference_as_percent_of_the_mean_size": 4.7, "mean_absolute_difference_in_changes_between_members_as_percent_of_their_mean_size": 8.7}, "PBEsol against r²SCAN": {"on_each_member's_sign": {"agree": 1, "disagree": 0, "too_close_to_tell": 1}, "on_each_pair's_order": {"agree": 1, "disagree": 0}, "mean_difference": -0.02, "mean_absolute_difference_as_percent_of_the_mean_size": 9.3, "mean_absolute_difference_in_changes_between_members_as_percent_of_their_mean_size": 8.7}}}]}